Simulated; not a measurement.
{"formula": "NaPuTe2", "space_group": "R-3m", "property": "magnetic ground state among collinear orders", "method": {"name": "r²SCAN+rVV10", "program": "dft", "known_error": "On compounds of Ce, Yb and the actinides in our tests, it told rightly whether a magnet has a net moment or is an antiferromagnet in 29 of 41, and gave moments to 30 of 43 that have no magnetic order."}, "notes": ["The moments are spins alone, and a site's is that within a sphere whose radius is about 0.4 of its atom's shortest bond.", "The values with spin–orbit coupling rest on a further run, with no atom moved and the spins started along c. All the others leave it out. A small change in an actinide's spin doesn't show that the coupling matters little.", "The polarisation is averaged over about 0.1 eV.", "A partly filled 5f shell has several states in r²SCAN, and a calculation can end in one that is up to 0.1 eV per atom above the lowest, with another gap and another ranking of the magnetic orders. In our tests, r²SCAN's volumes for metals with moments on plutonium ran from 6% too small to 10% too large.", "The moments on plutonium are the spins alone, without the orbital moment, which opposes the spin and is usually as large or larger. The real moments on plutonium, and their order, may be quite different, and in many such metals they vanish. With five 5f electrons plutonium's real moment is about 1 μB at most, and with six it is zero, so a larger spin here doesn't mean a larger real moment.", "r²SCAN+rVV10 can give a metal moments that are too large, or that the real one lacks, and can choose the wrong order."], "caution": "Some of these results are doubtful; see the notes after them.", "values": {"magnetic_order": "ferromagnetic", "kind_of_order_is_decided_in_this_method": false, "net_moment_μB_per_formula_unit": 5.0, "magnetisation_T": 0.45, "site_moments_μB": {"Pu": 4.96, "Te": -0.08}, "spin_polarisation_at_fermi_level_percent": 100, "whole_band_gap_of_the_insulating_spin_eV": 2.39, "with_spin_orbit": {"sizes_of_spin_moments_μB": {"Pu": 4.78}, "net_spin_moment_μB_per_formula_unit": 4.86}, "without_it_on_the_same_k_points": {"sizes_of_spin_moments_μB": {"Pu": 4.96}, "net_spin_moment_μB_per_formula_unit": 5.0}, "list_of_orders_from_another_structure_or_filling": [{"order": "spins opposed in none of the Pu–Pu pairs at 4.50 Å and all at 7.78 Å", "energy_meV_per_magnetic_atom": -0.8}, {"order": "parallel spins", "energy_meV_per_magnetic_atom": 0}, {"order": "spins opposed in all of the Pu–Pu pairs at 4.50 Å and none at 7.78 Å", "energy_meV_per_magnetic_atom": 7.7}, {"order": "spins opposed in all of the Pu–Pu pairs at 4.50 Å and all at 7.78 Å", "energy_meV_per_magnetic_atom": 8.8}]}, "structure": {"cell": {"a": 4.522, "c": 21.994}, "sites": [["Na", "3a", 0, 0, 0], ["Pu", "3b", 0, 0, 0.5], ["Te", "6c", 0, 0, 0.2464]], "relaxed_in": "r²SCAN+rVV10", "starting_structure": "a calculated one from the Alexandria database"}, "ground_state": {"method": "r²SCAN+rVV10", "program": "dft", "energy_above_hull_meV_per_atom": 0}, "notes_on_the_results": {"notes": ["By their coarse meshes of k-points, the list's energies can be several meV off.", "The runs in the list of orders had another structure, spin state or filling of the orbitals than the ground state, so their energies don't measure the coupling of its spins.", "The magnetic order is undecided, since the lowest states are too close to rank with confidence. One of them has opposed spins and no net moment, and the values are for another.", "No state is clearly lower than this one, of those found from 13 collinear starts. The list's distances and energies, per Pu, are from rougher runs with fewer k-points, on one structure close to the final one. With the two compared states relaxed and with the full k-points, the best other state lies 0.1 meV per Pu lower. That is so slight that parallel spins are shown by convention. The list leaves out further states, from +12.5 up.", "Parallel spins gain 87 meV per Pu on leaving the crystal's symmetry, under which the electrons share a degenerate level's orbitals equally. That comes from filling some of those orbitals rather than others, together with the distortion, and mostly from the filling if the atoms hardly move.", "Spin–orbit coupling, which the search of orders leaves out, splits an f shell's levels by itself, so the real crystal may gain nothing by distorting.", "A distortion to a lower symmetry strains the crystal by up to 1.0%, which is averaged out in the structure that is given.", "It is a half-metal, with its gap in the minority spin. DFT can miss strong correlation in the 5f bands of plutonium, so the real states at the Fermi level may be quite different.", "The ground state's bands, in r²SCAN+rVV10, touch or overlap only slightly, and that functional can close a real gap.", "Spin–orbit coupling takes the ground state's density of states at the Fermi level from 0.06 to 0.09 per eV per atom."]}}